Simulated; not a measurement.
{"formula": "Ca4Pd", "space_group": "Ibam", "property": "orbital make-up of the electronic states", "method": {"name": "r²SCAN, with Löwdin's projections of the states", "program": "our DFT code", "known_error": "In our tests on 61 crystals, our DFT code and VASP agreed within 0.05 eV on a centre and 1 point on a share nine times in ten, but another choice of orbitals often changes a share by 10 to 60% of itself, and typically moves a centre by 0.1 eV, or by 0.3 for an early metal's d and 0.7 for a metal's p."}, "notes": ["Our DFT code projects the states on free atoms' orbitals, made orthogonal by Löwdin's method, and our own script averages over energy, so counts and shares are approximate.", "A shell's centre is the mean energy of the middle 80% of its filled states, over all its element's atoms, and its marks are the means around their 10% and 90% points. Its count includes its share of the bonds, so a formally empty shell has one too.", "Energies are from the Fermi level, and states are counted down to −12 eV. A shell may have gaps between its marks, so its centre is a mean and needn't be a level. Weight in a distant band can pull a mark far out, and the centre too.", "Densities of states are of both spins, and are converged to about 5%, except beside narrow peaks and in dips. Those at the Fermi level are averaged over about 0.1 eV, so beside a steep edge they take in its tail.", "The rest of the states lies in shells that aren't named, such as most elements' outer s, or in no orbital, as between the atoms. Most metals' empty p shells aren't projected on, so their neighbours' counts and shares take in part of that weight.", "The empty d shell of Ca is projected on for the shares, and not for the counts.", "The d shell of Ca is wide enough to take in part of the neighbours' states, so its weight at the Fermi level can be too high."], "structure": {"cell": {"a": 7.302, "b": 14.609, "c": 6.507}, "sites": [["Ca", "8j", 0.15, 0.1664, 0], ["Ca", "8j", 0.1907, 0.4249, 0], ["Pd", "4a", 0, 0, 0.25]], "relaxed_in": "r²SCAN", "starting_structure": "a calculated one from the Alexandria database"}, "values": {"filled_shells": {"Pd 4d": {"electrons_per_atom": 9.7, "centre_eV": -3.11, "lower_mark_eV": -3.5, "upper_mark_eV": -2.5}}, "states_at_the_fermi_level_per_eV_per_atom": 0.75, "mean_states_per_eV_per_atom_in_ranges_from_the_fermi_level": {"−1.5 to 0 eV": 0.58, "−0.3 to 0 eV": 0.66, "0 to 0.3 eV": 0.91, "0 to 1.5 eV": 1.18}, "shares_at_the_fermi_level_percent": {"Ca 3d": 59, "Pd 4d": 6, "the rest": 35}, "states_at_the_fermi_level_per_eV_per_atom_of_its_element": {"Ca 3d": 0.55, "Pd 4d": 0.21}}, "ground_state": {"method": "r²SCAN", "program": "our DFT code", "energy_above_hull_meV_per_atom": 47, "magnetic_order": "none"}, "notes_on_the_results": {"notes": ["Within 1.5 eV of the Fermi level the density of states, per eV and atom and averaged over about 0.1 eV, is highest (1.55) at +0.85 eV. Within 1.5 eV of the Fermi level it is lowest (0.45) at −1.35 eV."]}, "run_times": {"this_property": ["Our DFT code, r²SCAN single point with density of states, 2 runs (10 atoms, 6×6×6 k-mesh, 11×11×11 k-mesh for the density of states): 42 to 44 s each on 16 vCPUs (Intel Xeon).", "Of these, the runs added for the analysis of the shells (methods run: r²SCAN) used 12 vCPU-minutes.", "Of these, the runs added for the analysis of the Fermi level (methods run: r²SCAN) used 11 vCPU-minutes.", "A calculation may also rest on runs that weren't added for it."]}}